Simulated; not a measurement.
{"formula": "La3ZrPd12", "space_group": "P4/mmm", "property": "electric field gradients and quadrupole couplings", "method": {"name": "r²SCAN", "program": "dft", "known_error": "In our tests on 74 crystals, 83 quadrupole couplings of various elements lay typically 10% from the measured ones, and within 25% four times in five, though small ones can be far off."}, "caution": "Some of these results are doubtful; see the notes after them.", "values": {"sites": null}, "structure": {"cell": {"a": 4.148, "c": 16.617}, "sites": [["La", "1a", 0, 0, 0], ["La", "2g", 0, 0, 0.2544], ["Zr", "1b", 0, 0, 0.5], ["Pd", "1c", 0.5, 0.5, 0], ["Pd", "1d", 0.5, 0.5, 0.5], ["Pd", "2h", 0.5, 0.5, 0.2577], ["Pd", "4i", 0, 0.5, 0.1284], ["Pd", "4i", 0, 0.5, 0.3866]], "relaxed_in": "r²SCAN", "starting_structure": "a calculated one from the Alexandria database"}, "ground_state": {"method": "r²SCAN", "program": "dft", "energy_above_hull_meV_per_atom": 5, "magnetic_order": "none"}, "notes_on_the_results": {"notes": ["The gradients are for atoms at rest. Vzz is the tensor's principal value of largest size, in 10²¹ V/m², and η its asymmetry. C_Q is the size of eQVzz/h, for ¹³⁹La, which has spin 7/2 and Q = +206 mb (Stone, IAEA, INDC(NDS)-0833, 2021). A site's number counts its element's sites in the structure's order. None is given as a value, since a gradient at La didn't settle.", "The gradient at La1 didn't settle, since its Vzz of about −0.95 changes by 0.52 on a coarser mesh of k-points.", "The gradient at La2 didn't settle, since its Vzz of about −0.75 changes by 0.21 on a coarser mesh of k-points.", "Vzz at other sites: Zr −0.98, Pd1 −13.6, Pd2 −8.56, Pd3 −13.3, Pd4 −12.7, Pd5 −11.3.", "At another element's site that isn't called unsure, a coarser mesh of k-points may change the gradient by up to a quarter, or by 0.04 × 10²¹ V/m² where it is small."]}, "run_times": {"this_property": ["r²SCAN single point with electric field gradients (16 atoms, 676 k-points): 23 s on 16 vCPUs (AMD EPYC).", "r²SCAN single point with electric field gradients (16 atoms, 288 k-points): 45 s on 4 vCPUs (AMD EPYC).", "Together these used 9.1 vCPU-minutes."]}}